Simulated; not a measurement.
{"formula": "Sc(TeO3)F", "space_group": "Pnna", "property": "doping limits", "method": {"name": "r²SCAN supercells of the charged native defects, at one k-point, corrected for their size, and set against HSE06's band edges", "program": "VASP 6.6.1, with our DFT code for the band edges and the permittivity, and pydefect 0.10.1 for the correction", "known_error": "Where two crystals' limits differed by 0.75 eV or more, the one with the lower value had reached the higher measured carrier density in 26 of 26 p-type pairs, mostly against three oxides, and 36 of 47 n-type ones, and in wide gaps the limits can be too hopeful by 0.7 eV or more."}, "notes": ["A limit is the Fermi level at which the first of these native defects costs nothing, and says nothing of whether a dopant dissolves or is shallow. The growth may be as rich in F as the element is at 0 K, and isn't limited by the hot gas.", "The remaining notes are on the crystal's structure and ground state.", "The gap in r²SCAN is typically 20 to 30% too narrow, by our tests."], "structure": {"cell": {"a": 5.796, "b": 22.125, "c": 5.538}, "sites": [["Sc", "4c", 0.25, 0, 0.1776], ["Sc", "4d", 0.072, 0.25, 0.25], ["Te", "8e", 0.2067, 0.6076, 0.8046], ["O", "8e", 0.0455, 0.1606, 0.3508], ["O", "8e", 0.0561, 0.5505, 0.5948], ["O", "8e", 0.1367, 0.5608, 0.0749], ["F", "8e", 0.1849, 0.7315, 0.5019]], "relaxed_in": "r²SCAN", "starting_structure": "a measured one from the Crystallography Open Database"}, "values": {"host_band_gap_eV": 4.59, "p_type_limit_above_valence_band_eV": null, "n_type_limit_below_conduction_band_eV": null, "growth_for_these_limits": "the best for each doping", "are_only_lower_bounds": true}, "ground_state": {"method": "r²SCAN", "program": "our DFT code", "energy_above_hull_meV_per_atom": 0, "magnetic_order": "none"}, "notes_on_the_results": {"notes": ["The limits are from vacancies of Sc, Te, O and F; the vacancy of a whole TeO₃ ion; interstitial Sc, Te, O and F; the antisites F on O, F on Sc, F on Te, O on Sc, O on Te, Sc on F, Sc on O, Te on F, Te on O, Te on Sc, O on F and Sc on Te. Net charges are in brackets, with any spin. With its electrons paired, each is taken at its usual charges, or, if it has none, at growing charges of both signs, up to one that is too great for it, and beyond 4 only as far as its ions' full charges lead. Unpaired electrons are tried where one of those states has a level for them. A listed state needn't be the defect's stable one anywhere in the gap, and at a high charge may include carriers that the host traps beside it. No molecular ion was calculated as an interstitial. The supercell has 192 atoms, and its images lie 11.6 Å apart. There, at one mean-value k-point, away from Γ, VASP relaxed 198 defect structures with PBEsol, and then, with r²SCAN, each defect's best at each charge that it held. A relaxation stops, often at its first step in the second functional, once it is predicted to gain under 4 meV more in the first or 8 meV in the second, and that gain is counted. One that runs out of steps may have up to 50 meV left. The size correction (after Kumagai and Oba) uses a static permittivity taken as 11.1 to 14.3 by axis. In our DFT code's perturbation theory with r²SCAN a polar vibration is too near zero in frequency to fix the permittivity, and that vibration is taken as real and very soft.", "Aligned by the mean electrostatic potential, HSE06's valence-band top lies 0.50 eV below r²SCAN's, and its conduction-band bottom 0.38 eV above r²SCAN's, whose gap is 3.72 eV with the supercell's settings. These values leave out spin–orbit coupling, which narrows the ground state's gap by 0.02 eV. HSE06 can make a gap this wide too narrow, and both limits too hopeful. In our tests the limits were up to 0.7 eV too hopeful in main-group oxides and nitrides, and the gaps fell shortest in salts, while those of titanates and a tantalate were about right. The chemical potentials are bounded by the crystal's competing phases, calculated in our DFT code with r²SCAN at 0 K, and by O₂ at 1000 K and 1 bar, with free energies from CODATA and the NIST-JANAF tables. Any lower form of its own formula is ignored.", "p-type limit: not settled, since a calculation gave no energy for interstitial F (+), interstitial Sc (3+), interstitial Te (6+) and Te on Sc (3+), which might pin first. The structures that did settle put it at 1.36 eV or more, counted from the valence-band top into the gap. With the Fermi level at that value, F on O (+) costs nothing. This is with chemical potentials, counted from the elements at 0 K, of −8.35 eV for Sc, −0.97 eV for Te, −1.10 eV for O and −2.95 eV for F, in equilibrium with O₂ gas at 1000 K and 1 bar, solid TeO₂ from the Materials Project and solid Sc₂TeO₆ from the Materials Project.", "In that growth, with the Fermi level at the valence-band top, the formation energies, in the order in which the donors would pin it, are −1.36 eV for F on O (+), −0.73 eV for Te on Sc (+), −1.41 eV for the O vacancy (2+), −1.77 eV for interstitial Te (4+), −1.48 eV for Te on F (5+), −0.50 eV for interstitial Te (3+, spin 1/2), −0.61 eV for Te on F (4+, spin 1/2), −0.52 eV for Te on O (4+), −0.61 eV for Sc on O (5+), −0.17 eV for Sc on F (4+), 0.01 eV for the TeO₃ vacancy (2+), 0.56 eV for Sc on O (4+, spin 1/2), 0.18 eV for the F vacancy (+), 0.99 eV for Te on O (3+, spin 1/2), 1.26 eV for Te on F (3+), 1.71 eV for Sc on O (3+), 1.86 eV for Sc on F (3+, spin 1/2), 1.48 eV for Te on O (2+), 0.93 eV for the O vacancy (+, spin 1/2), 2.15 eV for Te on F (2+, spin 1/2), 5.64 eV for O on Sc (3+), 4.52 eV for Sc on O (2+, spin 1/2), 4.89 eV for F on Sc (2+), 5.10 eV for Sc on F (2+), 5.64 eV for O on Sc (2+, spin 1/2), 3.49 eV for Te on F (+), 3.67 eV for Te on O (+, spin 1/2), 6.44 eV for O on Sc (+), 6.71 eV for Sc on O (+), 7.01 eV for F on Te (+) and 8.10 eV for Sc on F (+, spin 1/2). For Te on O (6+) there is only a rough estimate from PBEsol, by which it would pin the Fermi level later. F on O (+) has 2 Sc at 2.17 to 2.22 Å, 1 Te at 2.44 Å and 1 O at 2.51 Å, where O had 1 Te at 1.93 Å, 2 Sc at 2.15 to 2.19 Å and 1 O at 2.55 Å.", "n-type limit: not settled, since a calculation gave no energy for the Te vacancy (4−), which might pin first. The structures that did settle put it at 1.72 eV or more, counted from the conduction-band bottom into the gap. With the Fermi level at that value, interstitial F (−) and O on F (−) cost nothing. This is with chemical potentials, counted from the elements at 0 K, of −7.23 eV for Sc, 0.00 eV for Te, −1.67 eV for O and −3.33 eV for F, in equilibrium with elemental Te and solid ScOF from the Materials Project.", "In that growth, with the Fermi level at the conduction-band bottom, the formation energies, in the order in which the acceptors would pin it, are −1.72 eV for interstitial F (−), −1.72 eV for O on F (−), −2.72 eV for interstitial O (2−), −3.51 eV for the Sc vacancy (3−), −5.33 eV for O on Sc (5−), −2.81 eV for O on Sc (4−, spin 1/2), −2.36 eV for F on Sc (4−), −0.57 eV for Sc on Te (−), −1.40 eV for F on Te (3−), −1.41 eV for O on Te (4−), −0.93 eV for F on Sc (3−, spin 1/2), 0.13 eV for O on Te (3−, spin 1/2), 0.18 eV for O on Sc (3−), 0.46 eV for the Sc vacancy (2−, spin 1/2), 0.50 eV for interstitial O (−, spin 1/2), 1.59 eV for F on Te (2−, spin 1/2), 1.60 eV for Te on O (2−), 1.84 eV for F on Sc (2−), 2.26 eV for O on Te (2−), 2.34 eV for O on Sc (2−, spin 1/2), 3.63 eV for Sc on O (3−), 1.36 eV for Te on F (−), 1.69 eV for the F vacancy (−), 6.83 eV for Sc on F (4−), 6.89 eV for Sc on F (3−, spin 1/2), 4.98 eV for Sc on O (2−, spin 1/2), 2.64 eV for Te on O (−, spin 1/2), 4.85 eV for O on Te (−, spin 1/2), 4.92 eV for F on Sc (−, spin 1/2), 5.47 eV for O on Sc (−), 5.98 eV for F on Te (−) and 6.38 eV for Sc on O (−). For Sc on F (2−) there is only a rough estimate from PBEsol, by which it would pin the Fermi level later. Interstitial F (−) has 2 Sc at 2.11 Å and 3 F at 2.32 to 2.52 Å, and one F atom has moved 1.1 Å away from it.", "F on Sc (4+), F on Sc (+), F on Sc (3+), F on Te (3+), F on Te (2+), O on Te (2+) and O on Te (+) are left out, since each doesn't hold that charge here, and takes electrons from the valence band or from distant atoms. O on Te (6−), O on Te (5−), Te on F (3−), Te on F (2−), Te on O (4−) and Te on O (3−) are left out, since each doesn't hold that charge here, and gives electrons to the conduction band or to distant atoms. Te on Sc (2+), F on Te (5−) and F on Te (4−) are left out, since each gave no energy, so a limit may in truth lie deeper in the gap. Whether a defect holds a charge was tested only in PBEsol or r²SCAN, so a state that is left out might be held with the Fermi level between r²SCAN's band edge and HSE06's. One of the runs for each of F on Sc (2+), F on Sc (4+), F on Te (+), F on Te (3+), O on Te (2+), Sc on O (5+), Te on F (3+), Te on F (5+), Te on O (2+), Te on O (4+), Te on O (6+), F on Sc (2−), F on Sc (4−), F on Sc (3−, spin 1/2), F on Te (−), O on Sc (3−), O on Sc (5−), O on Te (4−) and O on Te (6−) gave no usable energy, so a cheaper form may have been missed. A hole or an electron in a wide orbital that is made of a band's own states is taken to move with that band's edge from r²SCAN to HSE06. The formation energies above include that change, which is 0.50 eV for the Sc vacancy (2−, spin 1/2)."]}, "run_times": {"this_property": ["Our DFT code, r²SCAN single point (48 atoms, 18 k-points): 24 s on 4 vCPUs (Intel Xeon).", "Our DFT code, HSE06 single point with band energies (48 atoms, 12 k-points, bands at 1 k-point): 3.4 min on 32 vCPUs (Intel Xeon).", "Our DFT code, r²SCAN single point with band energies (48 atoms, 30 k-points, bands at 4 k-points): 24 s on 16 vCPUs (Intel Xeon).", "Our DFT code, r²SCAN DFPT Γ-point phonons, permittivity and Born charges with their ground state (48 atoms, 18 k-points, further k-points of its own for the field's response): 3.6 min on 16 vCPUs (AMD EPYC).", "pydefect, finite-size charge corrections, 226 runs: 2 to 6 s each on 4 vCPUs, summing to 12 min.", "Our DFT code, r²SCAN DFPT permittivity and Born charges with their ground state (48 atoms, 18 k-points, further k-points of its own for the field's response): 89 s on 16 vCPUs (AMD EPYC).", "Our DFT code, RPA@r²SCAN dielectric matrix at one q-point with its ground state (48 atoms, 2 k-points, 2,962 empty bands, 100 eV screening cutoff): 5.6 min on 16 vCPUs (Intel Xeon).", "Our DFT code, DD-RSH-CAM single point (48 atoms, 12 k-points): 5.6 min on 32 vCPUs (Intel Xeon).", "Our DFT code, DD-RSH-CAM's screened stand-in single point with band energies (48 atoms, 12 k-points, bands at 1 k-point): 4.8 min on 32 vCPUs (Intel Xeon).", "Its runs, timed or not, include those on the perfect crystal, and any on an element, but not those behind its hull of competing phases."]}}